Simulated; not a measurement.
{"formula": "NaLi3U2Se6", "space_group": "C2/m", "property": "Bader charges", "method": {"name": "r²SCAN, with Bader's analysis of the density", "program": "our DFT code", "known_error": "In our tests on over 100 crystals, our DFT code's and VASP's mean charges of an element differed by 0.01 e in the median, and by about 0.3 e at most, in perchlorates, where our DFT code's match a calculation with all the electrons."}, "notes": ["Sites are numbered by element in the order of the structure's list, and are given only where an element's atoms differ by 0.05 e or more.", "A Bader charge is not an oxidation state: in a salt it's usually smaller, and in an alloy it also counts how the atoms share the space.", "Our own script averages the atoms' charges, and gives any maximum of the density on a bond between two like atoms of a non-metal or metalloid to those atoms.", "Electrons between the atoms, as in an electride, count as an atom's unless the density has a maximum there.", "The values leave out spin–orbit coupling.", "The remaining notes are on the crystal's structure and ground state.", "A partly filled 5f shell has several states in r²SCAN, and a calculation can end in one that is up to 0.1 eV per atom above the lowest, with another gap and another ranking of the magnetic orders.", "The ground state's moments on uranium are the spins alone, without the orbital moments that spin–orbit coupling brings. The real moments on uranium, and their order, may be quite different, or they may vanish.", "r²SCAN puts the filled 5f levels of uranium too high and the empty ones too low, which can close a gap, and then makes its magnetic order unreliable.", "r²SCAN can give a metal moments that are too large, or that the real one lacks, and can choose the wrong order."], "caution": "The crystal's structure or ground state is in some doubt; see the notes after the results.", "structure": {"cell": {"a": 17.262, "b": 4.143, "c": 8.139, "beta": 102.01}, "sites": [["Na", "2a", 0, 0, 0], ["Li", "2c", 0, 0, 0.5], ["Li", "4i", 0.3397, 0, 0.1619], ["U", "4i", 0.341, 0, 0.6788], ["Se", "4i", 0.1699, 0, 0.5758], ["Se", "4i", 0.1744, 0, 0.0917], ["Se", "4i", 0.5001, 0, 0.7351]], "relaxed_in": "r²SCAN", "starting_structure": "a calculated one from the Alexandria database"}, "values": {"mean_charges_e": {"Na": 0.85, "Li": 0.91, "U": 1.96, "Se": -1.25}, "charges_of_unlike_sites_e": {"Se1": -1.2, "Se2": -1.27, "Se3": -1.28}, "mean_basin_volumes_Å3": {"Na": 9.2, "Li": 4.2, "U": 20.8, "Se": 36.9}}, "ground_state": {"method": "r²SCAN", "program": "our DFT code", "energy_above_hull_meV_per_atom": 42, "magnetic_order": "ferromagnetic", "kind_of_order_is_decided_in_this_method": false}, "notes_on_the_results": {"notes": ["The remaining notes are on the crystal's structure and ground state.", "The magnetic order is undecided, since the lowest states are too close to rank with confidence.", "Spin–orbit coupling takes the ground state's density of states at the Fermi level from 0.34 to 0.43 per eV per atom."]}, "run_times": {"this_property": ["Our DFT code, r²SCAN single point with Bader charges (12 atoms, 288 k-points, spin-polarised): 2.9 min on 16 vCPUs (Intel Xeon)."]}}